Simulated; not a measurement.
{"property": "capture of carriers at a defect's level", "host": "cubic BN", "formula": "BN", "space_group": "F-43m", "defect": "O on a site of N", "symbol": "O_N", "level": "(0/-1)", "series": ["Capture at the levels of O_N in cubic BN", "Capture at the (0/-1) level of O_N in cubic BN, alone and with a neighbouring defect", "Capture at the (0/-1) level of defects on a site of N in cubic BN", "Capture at the (0/-1) level of O on an anion's site, in several hosts"], "method": "Every value is calculated by DFT, and not measured, in our plane-wave PAW DFT code. Each is under its method's name: the screened hybrid HSE06; DD-r²SCAN, which is r²SCAN with a share of 1/ε∞ = 0.224 of unscreened exact exchange; the middle-range hybrid HISS; or plain r²SCAN, whose gap is too narrow. The cell has 216 sites, on r²SCAN's lattice, with one mean-value k-point and smooth cutoffs centred on 510 eV (HSE06 and HISS) and 540 eV (DD-r²SCAN and r²SCAN). Each charge's start came from a search of many sites, shapes and spins in r²SCAN and HSE06, on an earlier build. HSE06 relaxed those starts. To find two states that a downhill path joins, one charge's structure is then given the other charge and relaxed. Each method relaxed both states at those spins, and followed each along the line through the minima, with closed shells kept unpolarised. Lower electronic states were searched for at both minima's structures, and not at the other points. The points take a looser SCF tolerance than the default, which moved a test's energy by under 0.2 meV. Where the carrier leaves its orbital on the defect, the difference of the two curves is extended as a straight line. Levels have Kumagai and Oba's correction (Phys. Rev. B 89, 195205), and count from that method's own band edges. The ions beyond the cell are added, as a second vibration that a point charge displaces, to the relaxation energies, Huang–Rhys factors, light, barriers and cross-sections. Cross-sections follow Alkauskas, Yan and Van de Walle (Phys. Rev. B 90, 075202), on each method's anharmonic curves. All take HSE06's electron–phonon coupling with the bands within 26 meV of the edge, uncorrected for the cell's charge, and a point charge's Sommerfeld factor at HSE06's harmonic mean mass. That analysis is by our own code. There is no spin–orbit coupling, dispersion term, vibrational entropy or narrowing of the gap by vibrations.", "lab_check": {"result": "This kind missed most of the marks that were set before it was compared with measurements. Only its levels passed. The figures are HSE06's, mostly for Si, Ge and GaN, and no gate oxide or silicon nitride was checked.", "levels": "Passed in HSE06 and DD-r²SCAN, and missed in the other two. 55 of 57 were found, and missed by 0.13 eV on average (10% of the gap), and by up to 0.67. DD-r²SCAN's missed by 0.13, HISS's by 0.18 and r²SCAN's by 0.28. Differences within a host missed by 0.14 eV, which is 90% of their mean size, though those over 0.2 eV had the right sign in 93% of pairs. The only three in oxides (Ga₂O₃ and ZnO) were all about 0.4 eV too shallow (34 to 71% of their depth). HSE06's gaps of GaN and AlN are 8% too narrow, and the other hybrids' 5 to 16% too wide. Oxides' gaps may be further off.", "relaxation_energies": "Missed. 20 were too large by 0.17 eV on average (53% of the measured mean), as an offset and not a factor, and the other hybrids' were larger still. In GaN about 0.07 eV of that comes from how the measured ones are defined. Changes within a host were good to 28%, and those over 0.1 eV had the right sign in 96% of pairs. Ten phonon energies were 37% too low, largely as they leave out the ions beyond the cell.", "light": "Missed. All 16 energies were too low, by 0.45 eV on average (17%; DD-r²SCAN's missed by 12% and HISS's by 11%) and by up to 1.3 in ZnO, though changes over 0.2 eV within a host all had the right sign. Ten widths in GaN were within 11% on average, but their order was unreliable.", "cross_sections": "Missed badly. 30 of 44 got a value. The 16 that release under three times their relaxation energy were off by a median factor of 10, and by up to 10⁵. The other 14 were off by a median factor of about 6,000, and by up to 10¹⁰ or more, nearly all too low, as were all 7 at attractive centres.", "barriers": "Missed. The cross-sections' own had a value for only 11, which missed by 0.02 eV on average, or as much as their size. Of the 16 classical barriers on the curves, 8 were under 0.1 eV, and the rest were 0.12 to 2.3 eV. So a high barrier or a small cross-section here doesn't show that the real capture is slow."}, "known_error": "A random sample, of 69 levels of 25 defects, was repeated in HSE06 in a cell about twice as large, at one k-point. In gaps over 2 eV the levels moved by 0.3% of the gap on average, the relaxation energies by 1.5% of their mean and the barriers by 5% of theirs. In narrower gaps those were 1.3%, 7% and 27%, the last mostly in a few cases. Cross-sections typically moved under twofold, but at worst by over 10⁵ (in Ge). By the later, fuller set of those repeats, about one in nine distances between the minima, and one in seven Huang–Rhys factors, moved by 10% or more. Searching 26 crossings in all coordinates changed their barriers by about 20% of their mean, and lowered 5 by over 0.1 eV. In a small cell, VASP's HSE06 repeated 172 sums of the two relaxation energies to 0.3% of their mean in the wider gaps, and to 0.5% in the narrower. In one more it ended in another electronic state, and was 55% higher. A barrier that rests on an extended curve is rough. Searching 61 defects again, with three times the random moves, found a lower state at 7 of their 183 stable charges (4%).", "definitions": "Q is the mass-weighted distance along the straight line from the higher charge's minimum (x = 0) to the lower's (x = 1). A charge's relaxation energy is its energy at the other's structure above its own minimum. Its phonon energy is from the cell's curvature along Q about that minimum, and its Huang–Rhys factor counts the phonons in its relaxation. A barrier on the curves is the least classical energy at which the two states meet, with the carrier at its band's edge. Tunnelling or a crossing off the line can make a real activation energy far lower, and a repulsive centre's field adds to it. Marcus's is (released − λ)²/4λ, for the mean relaxation energy λ, where the two are within twofold. A capture is inverted if it releases more than the final charge's relaxation energy. Light's energies are vertical ones, between the level and that band's edge. They're given where they lie in the gap and both charges keep the carrier on the defect, and don't show that it glows. A width is at half height, for a Gaussian. It takes one vibration along the line for all those in the cell, and so is narrower than they would give wherever soft and stiff ones both take part. A cross-section is for direct capture by many phonons alone, into one final structure, and is the coefficient over √(3kT/m), with the density-of-states mass. It leaves out capture through excited or hydrogen-like states, other vibrations, Auger capture and light, so a real one can be far larger. The carrier is taken to be in its band, though many oxides trap holes by themselves. A host's atom between the sites, with an empty site beside it, has sometimes just swung aside by about 1 Å, with its bonds whole. A small v is a vacancy.", "notes_with_values_in_HSE06_unless_they_name_another_method": ["Some of these results are doubtful; see the notes after them."], "band_gap_eV": {"HSE06": 5.79, "DD-r²SCAN": 6.68, "HISS": 6.65, "r²SCAN": 5.0}, "level_above_valence_band_eV": {"HSE06": 5.4, "DD-r²SCAN": 5.86, "HISS": 5.88, "r²SCAN": 4.87}, "distance_between_the_minima_u½Å": {"HSE06": 2.01, "DD-r²SCAN": 2.04, "HISS": 2.07, "r²SCAN": 2.01}, "longest_move_of_an_atom_Å": {"HSE06": 0.53, "DD-r²SCAN": 0.54, "HISS": 0.55, "r²SCAN": 0.52}, "part_of_each_relaxation_energy_from_ions_beyond_the_cell_eV": 0.15, "states": [{"charge": 0, "net_spin_μB": 1, "structure_in_HSE06": "One O lies on a 4-fold site of N, with 3 B at 1.54 Å.", "relaxation_energy_eV": {"HSE06": 2.07, "DD-r²SCAN": 2.12, "HISS": 2.18, "r²SCAN": 2.02}, "phonon_energy_meV": {"HSE06": 97, "DD-r²SCAN": 96, "HISS": 98, "r²SCAN": 95}, "Huang_Rhys_factor": {"HSE06": 21.0, "DD-r²SCAN": 22.0, "HISS": 22.0, "r²SCAN": 21.0}}, {"charge": -1, "net_spin_μB": 0, "structure_in_HSE06": "One O lies on a 4-fold site of N, with 3 B at 1.53 Å. Of the host's other atoms, these have drawn together: B–B from 2.55 to 1.64 Å. Of the host's other atoms, these have drawn apart: N–B from 1.56 to 2.22 Å.", "relaxation_is_a_rough_one_from_an_extended_curve_in": "HSE06 and r²SCAN", "relaxation_energy_eV": {"HSE06": 0.99, "DD-r²SCAN": 1.19, "HISS": 1.39, "r²SCAN": 0.84}, "phonon_energy_meV": {"HSE06": 100, "DD-r²SCAN": 103, "HISS": 107, "r²SCAN": 97}, "Huang_Rhys_factor": {"HSE06": 9.3, "DD-r²SCAN": 11.0, "HISS": 13.0, "r²SCAN": 8.0}}], "electron_capture": {"reaction": "O_N(0) + e⁻ → O_N(-1)", "centre": "neutral", "energy_released_eV": {"HSE06": 0.39, "DD-r²SCAN": 0.82, "HISS": 0.78, "r²SCAN": 0.12}, "barrier_on_the_curves_eV": {"HSE06": 0.33, "DD-r²SCAN": 0.15, "HISS": 0.31, "r²SCAN": 0.45}, "Marcus's_barrier_eV": {"DD-r²SCAN": 0.1, "HISS": 0.14}, "absorbed_light_that_frees_the_carrier_eV": {"HSE06": 2.45, "DD-r²SCAN": 2.94, "HISS": 2.95, "r²SCAN": 2.15}, "direct_multiphonon_cross_section_at_300_K_cm²": {"HSE06": 8.9e-18, "DD-r²SCAN": 1.1e-14, "HISS": 3e-17, "r²SCAN": 6.6e-20}, "its_range_among_the_hybrids_in_decades": 3.1, "in_HSE06": {"coupling_eV_per_u½Å": 0.29, "coupling_taken_at": "O_N(-1)", "Sommerfeld_factor_at_300_K": 1.0, "coefficient_at_300_K_cm³_per_s": 1.6e-10, "cross_section_cm²": {"150 K": 9.2e-20, "450 K": 1.5e-16}, "its_activation_energy_near_300_K_eV": 0.2}}, "hole_capture": {"reaction": "O_N(-1) + h⁺ → O_N(0)", "centre": "attractive", "energy_released_eV": {"HSE06": 5.4, "DD-r²SCAN": 5.86, "HISS": 5.88, "r²SCAN": 4.87}, "barrier_rests_on_an_extended_curve_in": "HSE06, DD-r²SCAN, HISS and r²SCAN", "barrier_on_the_curves_eV": {"HSE06": "over 2.5", "DD-r²SCAN": "over 2.5", "HISS": "over 2.5", "r²SCAN": "over 2.5"}, "Marcus's_barrier_eV": {"DD-r²SCAN": "over 2.5", "HISS": 2.35}, "emitted_light_eV": {"HSE06": 3.34, "DD-r²SCAN": 3.74, "HISS": 3.7, "r²SCAN": 2.85}, "its_width_at_0_K_eV": {"HSE06": 0.83, "DD-r²SCAN": 0.85, "HISS": 0.85, "r²SCAN": 0.83}, "doubts_on_the_cross_section": "An attractive centre often captures much faster through its hydrogen-like states.", "direct_multiphonon_cross_section_at_300_K_cm²": {"HSE06": "under 1e-24", "DD-r²SCAN": "under 1e-24", "HISS": "under 1e-24", "r²SCAN": 1.8e-23}, "in_HSE06": {"coupling_eV_per_u½Å": 0.049, "coupling_taken_at": "O_N(-1)", "Sommerfeld_factor_at_300_K": 16.0}}, "agreement_between_methods": {"the_level_lies": {"in the gap's upper half": "HSE06, DD-r²SCAN, HISS and r²SCAN"}, "the_lower_barrier_on_the_curves_is": {"the electron's": "HSE06, DD-r²SCAN, HISS and r²SCAN"}, "the_electron's_capture_is": {"not inverted": "HSE06, DD-r²SCAN, HISS and r²SCAN"}, "the_hole's_capture_is": {"inverted": "HSE06, DD-r²SCAN, HISS and r²SCAN"}, "range_of_λ_among_the_hybrids_as_percent_of_its_mean": 16}, "atoms_in_HSE06": {"orbital_that_takes_the_carrier": "By Löwdin's projections at x = 0.4 and one k-point, which can make like atoms differ, it has 34% on B4 (mostly p) and 9% on B6 (mostly p), and 11% on the half of the atoms that is furthest from the defect.", "bonds_and_near_distances_that_change_most_Å_from_0_to_-1": ["N2–B6 1.570 → 2.216", "B4–B6 2.249 → 1.635", "N2–B8 1.562 → 1.487", "N2–B7 1.562 → 1.487", "N2–B9 1.554 → 1.483", "B5–N1 1.553 → 1.509"], "columns": "atom | place at x = 0, in Å from the defect's middle | move to x = 1, in Å | moments at x = 0 and 1, in μB | Bader charges likewise", "nearest_atoms": ["O1 | 0.00 0.00 0.00 | 0.01 0.00 0.00 | 0.05 0.00 | -1.60 -1.61", "B1 | -0.82 0.82 1.01 | 0.01 -0.01 0.00 | 0.01 0.00 | 2.28 2.28", "B2 | -0.82 -1.01 -0.82 | 0.01 0.00 0.01 | 0.01 0.00 | 2.28 2.28", "B3 | 1.01 0.82 -0.82 | -0.01 -0.01 0.01 | 0.01 0.00 | 2.28 2.28", "B4 | 1.26 -1.25 1.25 | 0.10 -0.11 0.11 | 0.31 0.00 | 1.90 1.45", "N1 | 0.12 -1.95 1.95 | -0.08 0.04 -0.04 | 0.05 0.00 | -2.31 -2.25", "B5 | -0.78 -2.82 1.02 | -0.01 0.00 0.01 | 0.01 0.00 | 2.24 2.25", "B6 | 1.03 -2.84 2.84 | 0.28 0.31 -0.31 | 0.04 0.00 | 2.23 1.69", "N2 | 0.12 -3.74 3.74 | -0.07 -0.07 0.07 | 0.01 0.00 | -2.24 -2.24", "B7 | -0.78 -2.83 4.63 | 0.01 -0.04 -0.01 | 0.00 0.00 | 2.24 2.24", "B8 | -0.78 -4.63 2.83 | 0.01 0.01 0.04 | 0.00 0.00 | 2.24 2.24", "B9 | 1.02 -4.63 4.63 | -0.04 0.01 -0.01 | 0.00 0.00 | 2.24 2.24"]}, "curves_in_HSE06": {"columns": "x | Q in u½Å | the cell's energy in eV above its own minimum, of O_N(0) | of O_N(-1). Brackets mark a point that the curve leaves out, as one charge's electrons are changing their state there or before it, and a dash one that wasn't obtained.", "points": ["-0.55 | -1.11 | 2.663 | (3.549)", "-0.44 | -0.88 | 1.447 | (2.325)", "-0.31 | -0.63 | 0.629 | (1.492)", "-0.22 | -0.44 | 0.280 | (1.125)", "0.00 | 0.00 | 0.000 | (0.762)", "0.20 | 0.40 | 0.133 | 0.720", "0.40 | 0.81 | 0.411 | 0.650", "0.60 | 1.21 | 0.755 | 0.431", "0.80 | 1.61 | 1.215 | 0.148", "1.00 | 2.01 | 1.917 | 0.000", "1.21 | 2.44 | 3.098 | 0.266", "1.31 | 2.63 | 3.853 | 0.626", "1.44 | 2.89 | 5.106 | 1.437", "1.56 | 3.14 | (6.582) | 2.646"]}, "repeats": {"HSE06_in_96_sites_at_one_k_point": {"level_above_valence_band_eV": 5.38, "distance_u½Å": 2.01, "relaxation_energies_eV": [2.08, 0.91], "barriers_eV": {"electron": 0.26, "hole": "over 2.5"}, "sum_of_that_cell's_own_two_relaxation_energies_at_those_structures_eV": {"HSE06 in our DFT code": 2.592, "HSE06 in VASP 6.6.1, at 600 eV": 2.568, "the RPA on HSE06's orbitals, in our DFT code, for which one k-point is rough, above all in a narrow gap": 2.925}}, "HSE06_in_512_sites_at_one_k_point": {"note": "A relaxation energy is a rough one, from an extended curve.", "level_above_valence_band_eV": 5.41, "distance_u½Å": 2.03, "relaxation_energies_eV": [2.07, 0.91], "barriers_eV": {"electron": 0.32, "hole": "over 2.5"}, "cross_sections_at_300_K_cm²": {"electron": 1.1e-17, "hole": "under 1e-24"}}}, "host_crystal": {"primitive_cell_Å": ["1.8049 -1.8049 0.0000", "-1.8049 0.0000 -1.8049", "1.8049 1.8049 0.0000"], "supercell_matrix": [[-3, 0, 3], [-3, 0, -3], [-3, -6, -3]], "nearest_image_Å": 10.8, "means_over_directions_in_r²SCAN": {"optical_permittivity": 4.46, "static_permittivity": 6.93, "mean_longitudinal_optical_phonon_meV": 161}, "masses_of_one_band_and_valley_in_HSE06": {"electron": {"density_of_states": 0.41, "harmonic_mean": 0.37}, "hole": {"density_of_states": 1.0, "harmonic_mean": 0.49}}}, "notes_on_the_results": {"notes_with_values_in_HSE06_unless_they_name_another_method": ["O_N(0) is never the lowest charge (a negative U), by at least 0.01 eV: +1 and -1 are equal at 5.41 eV from the valence band's edge."]}, "run_times": ["HSE06 relaxation and search for lower electronic states in our DFT code, 3 runs (216 atoms): 19 to 27 s each on one H200.", "HSE06 in our DFT code: both charges' relaxations, the points of both curves, and the searches for lower electronic states, 3 runs (96 to 512 atoms): 93 to 443 s each on one H200.", "HSE06 relaxation of the perfect supercell, and band edges in the primitive cell, in our DFT code, 3 runs (96 to 512 atoms): 14 to 20 s each on one H200.", "HSE06 electron–phonon couplings with the band edges in our DFT code, 2 runs (216 to 512 atoms): 77 to 351 s each on one H200.", "DD-r²SCAN in our DFT code: both charges' relaxations, the points of both curves, and the searches for lower electronic states (216 atoms): 177 s on one H200.", "DD-r²SCAN relaxation of the perfect supercell, and band edges in the primitive cell, in our DFT code (216 atoms): 14 s on one H200.", "HISS in our DFT code: both charges' relaxations, the points of both curves, and the searches for lower electronic states (216 atoms): 170 s on one H200.", "HISS relaxation of the perfect supercell, and band edges in the primitive cell, in our DFT code (216 atoms): 21 s on one H200.", "r²SCAN in our DFT code: both charges' relaxations, the points of both curves, and the searches for lower electronic states (216 atoms): 473 s on 32 vCPUs (AMD EPYC).", "r²SCAN relaxation of the perfect supercell, and band edges in the primitive cell, in our DFT code (216 atoms): 12 s on 32 vCPUs (AMD EPYC).", "two points in the RPA on HSE06's orbitals in our DFT code, in the small cell, 2 runs (96 atoms): 58 to 96 s each on one H200."]}